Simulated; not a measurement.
{"property": "core-level binding energies and their shifts (XPS)", "surface": "bare Cu(111)", "species": "NbF5 (niobium pentafluoride), adsorbed whole. Its Nb is bonded to 1 Cu of the surface.", "structure_from": "r²SCAN+rVV10 in our DFT code relaxed it, after a search with a learned potential. It's the lowest structure found in which the adsorbate stays whole, and its reactions, which may lead lower, weren't searched for. In that functional it lies at -0.57 eV from the clean slab and the free adsorbate.", "series": ["Core levels after adsorption of compounds of Nb on bare Cu(111), changing the ligands", "Core levels after adsorption of the compounds MF5 on bare Cu(111), changing the central atom M", "Core levels after adsorption of NbF5 on the metals, nitrides and oxides that meet in selective deposition, changing the surface"], "slab": "The slab was cut from the bulk crystal, with 4 atomic layers. The lowest 2 are held at the bulk's places. Here its cell has 64 Cu, Nb and 5 F in all, on 0.88 nm², which makes 1.14 of the added species per nm².", "definition": "A binding energy is the energy that takes one electron out of that atom's core shell, with the other electrons relaxed and the nuclei held, as in the main line of an X-ray photoelectron spectrum (XPS). It counts from the Fermi level. For a shift from a gas, the clean face's work function is added. A shift is this line less the other, so that a positive one is a higher binding energy. Its initial-state part is the change in the depth of the shell's Kohn–Sham level without a hole, and its final-state part is the rest, which is negative where the hole is better screened. Satellites, multiplets and vibrations are left out.", "method": "Plane-wave PAW DFT in VASP 6.6.1, in r²SCAN, RPBE and PBEsol, all on that one structure, with a cutoff of 450 eV, real-space projectors, Gaussian smearing of 0.15 eV, a shifted 4×4 mesh, and the Coulomb kernel cut off across the vacuum. The PAW files are Cu, Nb_sv and F. Each energy is the difference of two self-consistent total energies, with and without the hole (ΔSCF). The hole is spherical and has no spin, and the rest of the core is frozen. The runs have no spin. The electron goes to the Fermi level. Our own classical correction, for a charge and its mirror image with the calculated dipole, takes out the repulsion of the hole's periodic images. Charges are Bader's, from critic2, and count the hole's own. They're only a rough guide to a shift, since a hole makes its atom's basin swell, and the border between two atoms of one element moves easily. So a species' gain of Bader electrons overstates what the hole draws from the slab, most of all where its atom is bonded to the surface. A bond here is a distance within about 0.4 Å of the sum of two covalent radii.", "scale": "The calculation gives only differences, so each functional is made to match one measured line of each element, which no shift depends on: Nb 3d5/2 at 202.3 eV from the Fermi level in niobium (as given by the X-Ray Data Booklet); F 1s at 694.31 eV in HF gas (as given by Beach, 1985); Cu 2p3/2 at 932.7 eV from the Fermi level in copper (as given by the X-Ray Data Booklet).", "known_errors": "Our lab check was on faces of metals, clean and with atoms or small molecules. r²SCAN missed 19 measured shifts of the substrate's own top atoms by 0.07 eV on average, or 20% of their mean size (RPBE by 0.06 eV and PBEsol by 0.06 eV), and by 0.1 at most, and had the right sign in 15 of the 15 of 0.2 eV or more. It missed 34 binding energies by 0.20 eV on average, or 0.05% (RPBE by 0.26 eV and PBEsol by 0.27 eV), and by 0.7 at most. In a change of those from one species or surface to another it missed by 0.29 eV, or 23% of the changes' mean size. That met our own marks. It had no case like this one, with such a species on this sort of substrate, so these values' errors may be larger. A transition metal's own line in a compound is less sure: r²SCAN missed 6 measured shifts of Ti, Cr, Fe and Co between gases by 0.45 eV on average, or 18% (HSE06 by 0.30 eV). The scale of Nb is set in a metallic crystal, and carries over to other materials less well. On such scales r²SCAN's binding energies of gases were off from measurements by -0.1 to +0.1 eV for Sn, -1.2 to -0.3 eV for Ti, -1.1 to -0.3 eV for Cr, +0.3 to +0.4 eV for Fe and +0.2 to +0.9 eV for Co (at most 0.3%), and no other element was tested. A distance between such a line and another element's has that error too, and shifts between like compounds should be surer. On the molecules by which we chose the PAW files, r²SCAN's shifts differed on average from those of all-electron PySCF, whose whole core relaxes, by 0.12 eV for Nb (5%; 2 molecules; 0.08 eV in the final-state part alone), 0.03 eV for F (3%; 8 molecules; 0.01 eV in the final-state part alone) and 0.09 eV for Cu (16%; 3 molecules; 0.10 eV in the final-state part alone). In tests on Al, Cu or Ru, a line moved by 0.02 eV on average and 0.07 at most with the holes twice as far apart, at the same coverage (6 holes, in PBEsol); by 0.01 eV on average and 0.02 at most with a finer k-mesh (6 holes, in PBEsol); by 0.04 eV on average and 0.14 at most with a cutoff of 600 eV and exact projectors (6 holes, in r²SCAN). At the top of a tall species the holes' distance moved one by 0.11 eV. No thicker slab of a metal was tested. No shift of a surface species from a free molecule was checked against measurements, and such a one also has the error of the face's vacuum level. The lines are for this coverage, and include the field of the species in the other cells. In three PBEsol tests outside metals, a quarter of the coverage moved a line by 0.14 to 0.37 eV, or 14 to 27% of the species' change to the vacuum level. A line also depends on its structure: bonds 0.02 Å shorter moved one molecule's Hf 4f by 0.22 eV.", "substrate": {"about": "Its own lines are of a hole in a supercell of 64 atoms of the bulk crystal, at the slab's calculated lattice. The scales' crystals have lattices of their own, so even a pure metal's line can differ a little from the one that sets its scale.", "binding_energy_eV": {"Cu 2p3/2": {"r²SCAN": 932.8, "RPBE": 932.81, "PBEsol": 932.81}}, "clean_face's_work_function_eV": {"r²SCAN": 4.85, "RPBE": 4.61, "PBEsol": 4.92}, "work_function_with_the_species_in_r²SCAN_eV": 5.14}, "lines": [{"line": "Nb 3d5/2", "atom": "Nb1", "which_is": "Nb in NbF5, bonded to 5 F, and to Cu of the surface", "atoms_like_it_with_itself": 1, "bond_lengths_ang": {"F": [1.84, 1.88, 1.89, 1.89, 1.89], "surface Cu": [3.06]}, "height_over_the_clean_face's_outermost_heavy_atom_ang": 2.8, "binding_energy_eV": {"r²SCAN": 207.2, "RPBE": 206.86, "PBEsol": 206.81}, "shifts": [{"from": "free NbF5's Nb bonded to 5 F", "eV": {"r²SCAN": -5.06, "RPBE": -5.03, "PBEsol": -4.77}, "initial-state_part_in_r²SCAN_eV": -0.27, "final-state_part_in_r²SCAN_eV": -4.79}], "in_r²SCAN": {"bader_charge_without_and_with_the_hole_e": [2.94, 2.57], "species'_gain_of_bader_electrons_with_the_hole": 1.17, "correction_for_the_hole's_images_already_included_eV": -0.01}}, {"line": "F 1s", "atom": "F2", "which_is": "F in NbF5, bonded to Nb", "atoms_like_it_with_itself": 4, "bond_lengths_ang": {"Nb": [1.89]}, "height_over_the_clean_face's_outermost_heavy_atom_ang": 2.6, "binding_energy_eV": {"r²SCAN": 684.61, "RPBE": 684.55, "PBEsol": 684.6}, "shifts": [{"from": "free NbF5's F bonded to Nb (the mean of 5 such atoms, at 692.94 eV in r²SCAN, which lie from 692.44 to 693.28)", "eV": {"r²SCAN": -3.47, "RPBE": -3.56, "PBEsol": -3.4}, "initial-state_part_in_r²SCAN_eV": -0.5, "final-state_part_in_r²SCAN_eV": -2.97}], "in_r²SCAN": {"bader_charge_without_and_with_the_hole_e": [-0.66, -0.02], "species'_gain_of_bader_electrons_with_the_hole": 0.67, "correction_for_the_hole's_images_already_included_eV": -0.01}}, {"line": "F 1s", "atom": "F3", "which_is": "F in NbF5, bonded to Nb", "atoms_like_it_with_itself": 1, "bond_lengths_ang": {"Nb": [1.84]}, "height_over_the_clean_face's_outermost_heavy_atom_ang": 4.7, "doubt": "The hole draws much of an electron from the slab, although it lies over 4 Å above the surface. That state may be weak in a spectrum, whose main line would then lie higher.", "binding_energy_eV": {"r²SCAN": 685.45, "RPBE": 685.38, "PBEsol": 685.41}, "shifts": [{"from": "free NbF5's F bonded to Nb (the mean of 5 such atoms, at 692.94 eV in r²SCAN, which lie from 692.44 to 693.28)", "eV": {"r²SCAN": -2.64, "RPBE": -2.73, "PBEsol": -2.6}, "initial-state_part_in_r²SCAN_eV": 0.09, "final-state_part_in_r²SCAN_eV": -2.73}], "in_r²SCAN": {"bader_charge_without_and_with_the_hole_e": [-0.58, 0.03], "species'_gain_of_bader_electrons_with_the_hole": 0.86, "correction_for_the_hole's_images_already_included_eV": -0.16}}, {"line": "Cu 2p3/2", "atom": "Cu4", "which_is": "surface Cu bonded to 9 Cu, and to Nb of the species", "atoms_like_it_with_itself": 1, "bond_lengths_ang": {"Cu": "2.48 to 2.53", "species Nb": [3.06]}, "height_over_the_clean_face's_outermost_heavy_atom_ang": 0.0, "binding_energy_eV": {"r²SCAN": 932.71, "RPBE": 932.71, "PBEsol": 932.7}, "shifts": [{"from": "the substrate's own line", "eV": {"r²SCAN": -0.09, "RPBE": -0.1, "PBEsol": -0.11}, "initial-state_part_in_r²SCAN_eV": -0.11, "final-state_part_in_r²SCAN_eV": 0.02}], "in_r²SCAN": {"bader_charge_without_and_with_the_hole_e": [-0.12, 0.34], "correction_for_the_hole's_images_already_included_eV": 0.0}}], "agreement_of_the_functionals": {"shifts_whose_sign_they_agree_on": 3, "shifts_whose_sign_they_disagree_on": 0, "other_shifts_within_0.1_eV_of_zero_in_one_or_more": 1, "their_mean_span": "0.15 eV, or 5% of the shifts' mean size"}, "clean_face's_top_atoms'_binding_energies_in_r²SCAN_eV": ["Cu bonded to 9 Cu, 0.0 Å deep: 932.48", "Cu bonded to 12 Cu, 2.0 Å deep: 932.77"], "structure": {"about": "In Å, with z along the outward normal. The atoms with lines are numbered, and the rest of the species and the slab's nearest atoms follow.", "cell_ang": [[10.07, 0.0, 0.0], [-5.035, 8.721, 0.0], [0.0, 0.0, 21.0]], "atoms": ["Nb1 0.00 0.00 0.00", "F2 -0.02 1.87 -0.23", "F3 -0.08 -0.03 1.84", "Cu4 1.07 0.00 -2.87", "F 1.87 0.01 -0.17", "F -1.86 -0.01 -0.36", "F -0.01 -1.87 -0.28", "Cu -0.17 0.73 -4.88", "Cu 1.10 -1.46 -4.88", "Cu 2.36 0.72 -4.89", "Cu -0.17 2.18 -2.82", "Cu -1.43 0.00 -2.84", "Cu -0.17 -2.18 -2.81", "Cu 2.35 -2.18 -2.87", "Cu 3.61 0.00 -2.86", "Cu 2.36 2.19 -2.86", "Cu 6.11 0.00 -2.87", "Cu -2.70 -2.19 -2.87", "Cu 7.37 2.19 -2.86", "Cu -1.42 -1.46 -4.87", "Cu 1.09 2.90 -4.88", "Cu 3.62 -1.46 -4.88"]}, "run_times": ["the ground state of a slab in VASP, in PBEsol and then RPBE and then r²SCAN (70 atoms): 2,450 s on 16 vCPUs (AMD EPYC).", "a core hole of a slab in VASP, in PBEsol and then RPBE and then r²SCAN, 4 runs (70 atoms): 2,835 to 4,779 s each on 16 vCPUs (AMD EPYC, Intel Xeon)."]}